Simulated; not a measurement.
{"formula": "BaSrSi4", "space_group": "C222_1", "property": "plasma frequency and Fermi velocity", "method": {"name": "r²SCAN", "program": "The DFT code and BoltzTraP2 26.3.1", "known_error": "In our tests on 28 metals, its plasma frequencies missed the measured ones by 13% in the median and were mostly too high, most of all in the magnets Fe and FeSn, at 1.7 and 2.6 times the measured."}, "notes": ["BoltzTraP2 interpolated the bands from 317 irreducible k-points. The sums over the Fermi surface are at 300 K, without spin–orbit coupling. The plasma frequency is Drude's, unscreened. All electrons are taken to have one mean free path λ, which isn't calculated. Correlations that make electrons heavier are left out."], "caution": "Some of these results are doubtful; see the notes after them.", "structure": {"cell": {"a": 9.355, "b": 9.43, "c": 6.642}, "sites": [["Ba", "4b", 0, 0.1244, 0.25], ["Sr", "4a", 0.3751, 0, 0], ["Si", "8c", 0.1268, 0.2093, 0.7917], ["Si", "8c", 0.2021, 0.3769, 0.0466]], "relaxed_in": "r²SCAN", "starting_structure": "a calculated one from the Materials Project"}, "values": {"plasma_frequency_eV": 0.44, "rms_fermi_velocity_1e5_m_per_s": 2.29, "resistivity_times_mean_free_path_1e-16_ohm_m2": 627, "lowest_plasma_frequency_eV": 0.39, "highest_plasma_frequency_eV": 0.48, "resistivity_times_mean_free_path_along_best_axis_1e-16_ohm_m2": 556, "resistivity_times_mean_free_path_along_worst_axis_1e-16_ohm_m2": 805}, "ground_state": {"method": "r²SCAN", "program": "dft", "energy_above_hull_meV_per_atom": 13, "magnetic_order": "none"}, "notes_on_the_results": {"notes": ["The plasma frequency is 0.48 eV along c, 0.46 along a and 0.39 along b, with a root mean square of 0.44. On their own k-mesh, these sums have 0.035 states per eV and atom at the Fermi level.", "The resistivity times λ is 556 × 10⁻¹⁶ Ω m² along a, 572 along c and 805 along b, with a harmonic mean of 627.", "In this method it has few carriers, whose number rests on a slight overlap of the bands, so these figures are only rough.", "The remaining notes are on the crystal's structure and ground state.", "Learned potentials relaxed some other structures of this formula and put them higher, and DFT didn't calculate them, so one may still be lower.", "The ground state's bands, in r²SCAN, touch or overlap only slightly, and that functional can close a real gap."]}, "run_times": {"this_property": ["r²SCAN single point with band energies, 5 runs (12 atoms, 144 k-points): from 11 s (bands at 54 k-points) to 29 s (bands at 317 k-points) on 16 vCPUs (AMD EPYC), summing to 97 s.", "BoltzTraP2, band interpolation and Boltzmann transport, 3 runs (12 atoms): from 2 s (2 bands, 54 irreducible k-points) to 3 s (4 bands, 317 irreducible k-points) on 4 vCPUs (AMD EPYC), summing to 7 s.", "Together these used 26 vCPU-minutes."]}}